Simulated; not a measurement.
{"formula": "FeVSe2", "space_group": "P-4m2", "property": "one free layer's structure and bands, and the energy to peel it off the crystal", "method": {"name": "r²SCAN+rVV10", "program": "dft", "known_error": "Layers with moments or a Hubbard U are all but untested against measurement, and in our tests of r²SCAN+rVV10 on others its exfoliation energies lay within the wide scatter of measurements for three crystals and 35% under the one measurement for a fourth, and of gapless layers only graphene has been compared, whose work function it put 0.3 eV too low."}, "notes": ["The layer's values leave out spin–orbit coupling.", "The free layer keeps the order of spins that it has within the crystal, and no other was tried.", "r²SCAN can give a metal moments that the real one lacks, so the layer's may be false, and so may the bands that it has with them.", "The shortest contact between the crystal's layers is Se–Se.", "The layer was relaxed with about 14 Å of vacuum between its images, keeping its symmetry, and wasn't tested for distortions or unstable vibrations. Its cell is converged to about 0.3% by its stress, with any steps made between relaxations in fixed cells.", "The space group and the ground state are the bulk crystal's, as are the sizes of the errors in the later notes, though their warnings about the method hold for the layer too.", "The remaining notes are on the crystal's structure and ground state.", "Without a U, r²SCAN+rVV10 can turn an insulating sulfide or selenide with moments into a metal, as r²SCAN did GaV₄S₈ in our tests, though most such metals had no gap in HSE06 either.", "r²SCAN+rVV10 can give a metal moments that are too large, or that the real one lacks, and can choose the wrong order.", "r²SCAN puts the magnetic metals Cr, Fe and Co too low in energy beside many of their compounds, so this crystal's energy above the hull may be too high."], "caution": "The crystal's structure or ground state is in some doubt; see the notes after the results.", "values": {"exfoliation_energy_meV_per_Å2": 20.6, "exfoliation_energy_meV_per_atom": 72, "layer_band_gap_eV": 0.0, "layer_states_at_fermi_level_per_eV_per_atom": 0.4, "layer_gap_of_one_spin_eV": 1.36, "layer_work_function_eV": 4.98, "layer_magnetic_order": "ferrimagnetic", "layer_net_moment_μB_per_formula_unit": 1.0, "layer_thickness_between_outermost_nuclei_Å": 3.22, "layer_strain_when_freed_percent": -0.2, "layer_spacing_in_the_crystal_Å": 5.94, "shortest_contact_between_layers_Å": 3.8}, "structure": {"free_layer": {"layer_group_in_its_standard_setting": "p-4m2", "cell": {"a": 3.721, "b": 3.721, "gamma": 90.0}, "columns": ["element", "x", "y", "height_Å", "moment_within_its_sphere_μB"], "atoms": [["Fe", 0.0, 0.0, 0.0, 2.83], ["V", 0.5, 0.5, 0.0, -1.61], ["Se", 0.5, 0.0, -1.608, 0.06], ["Se", 0.0, 0.5, 1.608, 0.06]], "relaxed_in": "r²SCAN+rVV10"}, "bulk_crystal": {"cell": {"a": 3.73, "c": 5.943}, "sites": [["Fe", "1a", 0, 0, 0], ["V", "1b", 0.5, 0.5, 0], ["Se", "2g", 0, 0.5, 0.2695]], "relaxed_in": "r²SCAN+rVV10", "starting_structure": "a calculated one from the Alexandria database"}}, "ground_state": {"method": "r²SCAN+rVV10", "program": "dft", "energy_above_hull_meV_per_atom": 126, "magnetic_order": "ferrimagnetic", "kind_of_order_is_decided_in_this_method": false}, "notes_on_the_results": {"notes": ["The layer is a half-metal, whose Fermi level lies in the gap of one spin.", "The remaining notes are on the crystal's structure and ground state.", "The magnetic order is undecided, since the lowest states are too close to rank with confidence."]}, "run_times": {"this_property": ["r²SCAN+rVV10 single point, 2 runs (4 atoms, 2,475 k-points, spin-polarised): 13 to 34 s each on 16 vCPUs (AMD EPYC).", "r²SCAN+rVV10 single point, 2 runs (4 atoms, 225 k-points, spin-polarised, cell with vacuum): 23 to 28 s each on 4 vCPUs (AMD EPYC).", "r²SCAN+rVV10 relaxation in a fixed cell, 3 runs (4 atoms, 225 k-points, spin-polarised, cell with vacuum, 3 steps): 9 to 12 s each on 16 vCPUs (AMD EPYC), summing to 32 s.", "r²SCAN+rVV10 single point with band energies (4 atoms, 225 k-points, bands at 124 k-points, spin-polarised, cell with vacuum): 30 s on 16 vCPUs (AMD EPYC).", "r²SCAN+rVV10 single point with band energies (4 atoms, 225 k-points, bands at 19 k-points, spin-polarised, cell with vacuum): 20 s on 4 vCPUs (AMD EPYC).", "Together these used 34 vCPU-minutes."]}}